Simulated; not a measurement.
{"material": "amorphous SiO₂/largely crystalline HfO₂ with an oxide layer of 75% Nb and 25% Mo", "family": "dipole layers between amorphous silica and largely crystalline hafnia", "design": {"dopant": "Mo", "codopant": "Nb", "share": 75}, "added_cations_1e14_per_cm2": {"Mo": 1.81, "Nb": 5.44}, "method": "Learned potentials made this structure. NEP89 quenched the two films, and PET-MAD relaxed them, and then, with every mass set to 25 u, melted the middle of the stack at 5000 K, held it at 3200 K for 4.5 ps, cooled it to 1400 K in 9 ps and then to 100 K, and relaxed it. r²SCAN at 500 eV (PAW, Γ point, dipole correction) then relaxed it for up to 12 steps, towards 0.12 eV/Å. Atoms tagged 0 stayed where the potentials put them, and those tagged 2 moved as one body. The undoped stacks' and crystalline oxides' values were calculated beforehand in the DFT code, with the same PAW files. A threshold shift is the vacuum step of a blank, which is the same stack with a layer of HfO₂, less this stack's.", "check_against_measurements": "This method missed its check: for six elements, differences between mean shifts were 0.32 V off, where 0.25 was allowed and predicting no change gives 0.44. That supports a large change's direction, and not its size. The other quantities are unchecked. No measured shift was compared for Mo. No measured shift was compared for Nb.", "limits": "There is no silicon channel, gate metal or fixed charge, and the layer was put at the interface by hand. The potentials have no explicit long-range electrostatics. PET-MAD's energies favour large dipoles more than r²SCAN's do, so it probably exaggerates differences between layers. The slab's free faces can set its gap. The melt's height is fixed by an assumed volume for each oxide, which the added thickness mostly repeats.", "note": "This is one small glass. Its step scatters from glass to glass by 0.6 to 1.2 V, depending on the layer, so only the mean of many is a prediction. A state's shares are as the DFT code divides it among the atoms, and another division would give other shares.", "zero_of_the_shifts": "The blank only adds HfO₂ to HfO₂, which should shift nothing, yet its vacuum step lies 0.26 ± 0.05 V from that of the stack with no layer, for an unknown cause. So the zero of these shifts is unsure by about that much, and those from the blank were mostly more negative than the measured ones. This layer's mean shift is negative from the blank and positive from the stack with no layer, so the calculation doesn't show which way it moves a threshold.", "threshold_shift_of_all_cells_V": {"mean": -0.178, "standard_error": 0.065, "cells": 124, "mean_from_the_stack_with_no_layer": 0.084}, "r2SCAN": {"vacuum_step_hafnia_less_silica_eV": -0.393, "slab_gap_eV": 2.544, "highest_filled_state_shares": {"O": 0.95, "Si": 0.0, "Hf": 0.04, "Nb": 0.01, "Mo": 0.0}, "lowest_empty_state_shares": {"O": 0.4, "Si": 0.01, "Hf": 0.01, "Nb": 0.08, "Mo": 0.49}, "threshold_shift_V": -1.126, "largest_force_left_eV_per_angstrom": 0.908, "dopants": {"Mo": {"effective_coordination_number": 4.71, "oxygen_bond_angstrom": 1.857, "share_of_its_oxygens_on_Si": 0.36, "share_of_its_oxygens_on_Hf": 0.36}, "Nb": {"effective_coordination_number": 4.98, "oxygen_bond_angstrom": 1.941, "share_of_its_oxygens_on_Si": 0.19, "share_of_its_oxygens_on_Hf": 0.67}}, "Si_O_Si_bridges": 43, "oxygens_on_one_Si": 9, "O_O_bonds": 0}, "structure_from_the_learned_potentials": {"cell_angstrom": [10.5, 10.5, 30.0], "elements": "O Si O Si O O O Si O O Si Si O O Si Si O Si O Si O O O O O O Si O O Si Si O Si O O O O O O O O O Si O Si Si Si Si O O O O O O O O Si Si O O O O Si Si O O Si O O O O Si O O Hf O Hf O O O O O O O Hf Hf O Hf O O O O O O O O O O O Hf O Hf O O O Hf Hf O Hf O Hf O O O O Hf O O O O O Hf Hf Hf O Hf O Hf O O O O O Hf Hf O Hf Hf Hf O Hf O Hf O Nb O O O O Mo O O O Nb O O Nb O O O O Nb O O O Mo O Nb O Nb O O O", "tags": "10011010111001110001011000111001110010000001100101111000100010110011111012112111111111122212211122222221211122212221212122211111222121122221112211111111111111111111111111111", "positions_angstrom": [[6.107, 1.054, 11.998], [8.084, 5.656, 6.533], [2.458, 1.23, 7.729], [1.502, 2.283, 13.899], [4.144, 6.347, 9.904], [4.621, 7.228, 5.438], [2.298, 2.865, 9.838], [8.967, 0.831, 7.118], [3.851, 8.608, 11.616], [5.981, 8.024, 10.218], [2.821, 3.234, 11.326], [7.81, 8.662, 6.735], [7.625, 8.585, 8.368], [8.594, 7.414, 10.464], [1.659, 6.104, 11.981], [6.662, 9.239, 9.448], [8.011, 5.58, 8.162], [2.859, 3.557, 5.7], [8.404, 7.239, 6.206], [7.998, 4.691, 11.9], [5.014, 1.647, 7.176], [7.655, 6.182, 12.48], [0.79, 3.718, 14.081], [6.356, 9.006, 6.103], [0.539, 3.223, 7.898], [4.599, 8.04, 7.902], [5.857, 2.458, 11.189], [8.813, 4.859, 10.493], [4.946, 6.654, 12.439], [5.016, 5.669, 5.852], [3.93, 6.607, 8.328], [7.594, 10.198, 10.385], [1.234, 7.363, 9.176], [2.466, 4.774, 11.623], [9.648, 1.973, 6.169], [4.716, 5.544, 7.43], [0.034, 10.43, 11.085], [10.43, 6.488, 8.886], [6.643, 5.344, 5.768], [5.637, 10.237, 8.691], [2.336, 6.854, 8.086], [2.965, 3.714, 7.312], [6.07, 1.26, 8.323], [6.787, 3.677, 11.666], [4.757, 7.365, 11.013], [10.417, 3.417, 6.379], [4.815, 8.59, 6.372], [8.149, 7.673, 12.053], [9.85, 0.458, 8.412], [9.379, 8.304, 12.891], [8.448, 0.393, 12.924], [2.17, 2.285, 12.438], [1.61, 7.108, 10.729], [3.967, 4.629, 5.105], [7.546, 1.38, 7.676], [0.984, 8.976, 8.977], [7.254, 10.398, 11.979], [3.644, 0.997, 6.587], [3.87, 9.921, 6.157], [9.304, 4.615, 6.148], [4.381, 2.988, 11.446], [1.226, 3.705, 5.397], [8.924, 6.117, 9.461], [10.138, 4.748, 13.694], [8.76, 9.914, 6.33], [3.258, 1.998, 5.341], [0.066, 10.144, 9.588], [6.979, 8.825, 12.402], [6.028, 2.227, 9.599], [8.869, 3.989, 13.082], [7.751, 8.107, 17.065], [2.073, 2.758, 8.264], [7.918, 6.06, 18.796], [3.21, 9.105, 23.073], [2.967, 6.03, 17.83], [8.417, 7.83, 21.297], [1.458, 7.991, 23.358], [1.557, 7.738, 21.312], [5.548, 0.16, 19.8], [7.32, 1.722, 16.372], [9.692, 1.934, 18.663], [1.613, 6.407, 19.326], [3.053, 9.934, 20.153], [1.796, 2.439, 17.815], [3.347, 1.375, 20.482], [2.927, 5.958, 20.894], [10.352, 7.454, 16.807], [10.209, 0.078, 24.461], [8.457, 4.175, 24.887], [4.956, 4.175, 24.895], [0.105, 10.142, 19.667], [8.46, 1.369, 24.836], [1.46, 9.429, 24.885], [4.779, 7.408, 20.961], [6.687, 8.277, 19.532], [1.506, 2.019, 20.956], [10.208, 9.105, 23.072], [8.457, 9.427, 24.887], [4.958, 6.618, 24.838], [3.21, 5.325, 24.463], [10.205, 1.328, 22.877], [3.21, 0.074, 24.464], [1.455, 6.619, 24.83], [8.461, 2.662, 21.113], [1.454, 1.371, 24.834], [10.096, 1.351, 20.588], [8.564, 9.041, 19.586], [5.14, 8.007, 14.757], [6.708, 0.076, 24.464], [3.211, 3.855, 23.072], [8.456, 2.74, 23.361], [2.973, 8.152, 18.347], [6.704, 3.856, 23.074], [3.21, 1.328, 22.881], [4.959, 9.426, 24.891], [1.408, 8.585, 19.545], [6.703, 6.579, 22.882], [3.785, 4.218, 16.762], [6.706, 9.107, 23.071], [4.938, 2.34, 21.274], [10.208, 6.577, 22.877], [8.457, 7.99, 23.361], [6.707, 5.324, 24.465], [10.348, 6.045, 20.757], [3.714, 5.03, 19.38], [8.598, 6.223, 16.878], [4.774, 1.615, 16.221], [4.718, 8.794, 19.274], [1.461, 4.177, 24.887], [3.209, 6.578, 22.88], [4.962, 1.369, 24.84], [6.892, 6.102, 15.873], [8.46, 6.616, 24.831], [5.945, 0.95, 17.785], [6.833, 6.586, 20.699], [10.209, 3.853, 23.072], [4.958, 7.988, 23.362], [1.46, 2.739, 23.36], [10.209, 5.325, 24.46], [10.053, 7.688, 19.406], [6.758, 1.435, 20.796], [8.356, 0.112, 20.859], [4.957, 2.738, 23.364], [6.707, 1.33, 22.88], [8.909, 1.087, 16.866], [4.056, 1.797, 18.529], [0.551, 0.991, 13.849], [1.389, 4.968, 21.488], [9.256, 10.24, 15.501], [3.35, 2.544, 16.806], [6.354, 4.687, 20.137], [4.993, 6.895, 17.789], [10.154, 4.354, 19.465], [0.146, 3.58, 17.707], [1.175, 4.995, 17.094], [3.254, 9.554, 13.813], [0.88, 7.135, 15.365], [5.38, 9.518, 17.393], [10.15, 2.41, 16.227], [8.516, 5.264, 21.093], [2.49, 2.19, 15.181], [9.928, 10.011, 13.768], [6.914, 2.418, 19.015], [2.62, 6.956, 15.904], [8.725, 4.219, 17.434], [3.837, 8.015, 13.472], [0.184, 5.721, 12.5], [6.027, 7.681, 16.483], [7.954, 10.478, 18.148], [7.997, 4.136, 19.47], [9.889, 5.745, 14.963], [0.771, 8.764, 14.537], [2.292, 6.865, 13.3]]}, "structure_after_r2SCAN": {"cell_angstrom": [10.5, 10.5, 30.0], "elements": "O Si O Si O O O Si O O Si Si O O Si Si O Si O Si O O O O O O Si O O Si Si O Si O O O O O O O O O Si O Si Si Si Si O O O O O O O O Si Si O O O O Si Si O O Si O O O O Si O O Hf O Hf O O O O O O O Hf Hf O Hf O O O O O O O O O O O Hf O Hf O O O Hf Hf O Hf O Hf O O O O Hf O O O O O Hf Hf Hf O Hf O Hf O O O O O Hf Hf O Hf Hf Hf O Hf O Hf O Nb O O O O Mo O O O Nb O O Nb O O O O Nb O O O Mo O Nb O Nb O O O", "tags": "10011010111001110001011000111001110010000001100101111000100010110011111012112111111111122212211122222221211122212221212122211111222121122221112211111111111111111111111111111", "positions_angstrom": [[6.098, 0.99, 11.985], [8.084, 5.656, 6.533], [2.458, 1.23, 7.729], [1.612, 2.24, 13.788], [4.171, 6.339, 9.892], [4.621, 7.228, 5.438], [2.38, 2.786, 9.811], [8.967, 0.831, 7.118], [3.87, 8.369, 11.893], [5.915, 8.067, 10.241], [2.953, 3.236, 11.259], [7.81, 8.662, 6.735], [7.625, 8.585, 8.368], [8.536, 7.363, 10.419], [1.738, 6.068, 11.877], [6.649, 9.227, 9.454], [8.011, 5.58, 8.162], [2.859, 3.557, 5.7], [8.404, 7.239, 6.206], [8.129, 4.626, 11.955], [5.014, 1.647, 7.176], [7.736, 6.119, 12.485], [0.995, 3.713, 14.014], [6.356, 9.006, 6.103], [0.539, 3.223, 7.898], [4.599, 8.04, 7.902], [5.953, 2.425, 11.208], [8.868, 4.808, 10.494], [5.12, 6.431, 12.405], [5.016, 5.669, 5.852], [3.93, 6.607, 8.328], [7.606, 10.154, 10.394], [1.235, 7.364, 9.165], [2.53, 4.766, 11.418], [9.648, 1.973, 6.169], [4.716, 5.544, 7.43], [0.012, 10.357, 11.097], [10.43, 6.488, 8.886], [6.643, 5.344, 5.768], [5.637, 10.237, 8.691], [2.336, 6.854, 8.086], [2.965, 3.714, 7.312], [6.07, 1.26, 8.323], [6.992, 3.525, 11.732], [4.779, 7.287, 11.08], [10.417, 3.417, 6.379], [4.815, 8.59, 6.372], [8.176, 7.607, 12.025], [9.85, 0.458, 8.412], [9.468, 8.232, 12.759], [8.461, 0.336, 12.902], [2.356, 2.265, 12.365], [1.65, 7.153, 10.698], [3.967, 4.629, 5.105], [7.546, 1.38, 7.676], [0.984, 8.976, 8.977], [7.252, 10.336, 11.99], [3.644, 0.997, 6.587], [3.87, 9.921, 6.157], [9.304, 4.615, 6.148], [4.526, 3.103, 11.393], [1.226, 3.705, 5.397], [8.934, 6.072, 9.467], [10.358, 4.778, 13.657], [8.76, 9.914, 6.33], [3.258, 1.998, 5.341], [0.041, 10.116, 9.586], [7.02, 8.753, 12.404], [6.086, 2.21, 9.606], [9.017, 4.031, 13.184], [8.415, 7.898, 17.21], [2.073, 2.758, 8.264], [8.169, 5.702, 18.647], [3.455, 8.732, 22.784], [3.332, 5.678, 17.527], [8.75, 7.433, 20.975], [1.703, 7.618, 23.07], [1.732, 7.406, 20.954], [5.752, -0.177, 19.53], [7.57, 1.487, 16.103], [9.98, 1.614, 18.433], [1.929, 6.066, 19.001], [3.248, 9.553, 19.782], [2.12, 2.193, 17.641], [3.594, 0.985, 20.189], [3.169, 5.648, 20.598], [11.244, 7.566, 16.794], [10.453, -0.295, 24.173], [8.702, 3.802, 24.599], [5.201, 3.802, 24.606], [0.29, 9.67, 19.308], [8.705, 0.996, 24.548], [1.705, 9.056, 24.597], [5.003, 7.051, 20.694], [6.915, 7.929, 19.342], [1.744, 1.583, 20.652], [10.452, 8.732, 22.784], [8.702, 9.054, 24.599], [5.202, 6.245, 24.549], [3.454, 4.952, 24.175], [10.45, 0.955, 22.588], [3.455, -0.299, 24.176], [1.7, 6.246, 24.542], [8.727, 2.261, 20.84], [1.699, 0.998, 24.545], [10.321, 0.896, 20.315], [8.803, 8.643, 19.209], [5.731, 7.45, 14.737], [6.953, -0.297, 24.175], [3.455, 3.482, 22.784], [8.701, 2.367, 23.073], [3.332, 7.758, 18.004], [6.949, 3.483, 22.785], [3.455, 0.955, 22.593], [5.203, 9.053, 24.602], [1.639, 8.156, 19.087], [6.948, 6.206, 22.593], [4.083, 3.923, 16.437], [6.95, 8.734, 22.783], [5.173, 1.966, 20.99], [10.452, 6.204, 22.589], [8.702, 7.618, 23.073], [6.951, 4.951, 24.177], [10.572, 5.679, 20.55], [4.005, 4.713, 19.071], [9.389, 6.121, 17.05], [5.003, 1.264, 15.938], [4.978, 8.455, 19.03], [1.706, 3.804, 24.599], [3.454, 6.205, 22.591], [5.206, 0.996, 24.551], [7.751, 5.974, 15.846], [8.704, 6.243, 24.543], [6.207, 0.625, 17.493], [7.097, 6.198, 20.455], [10.454, 3.48, 22.784], [5.203, 7.615, 23.074], [1.704, 2.366, 23.071], [10.454, 4.952, 24.172], [10.246, 7.132, 18.992], [7.003, 1.071, 20.518], [8.571, -0.28, 20.529], [5.202, 2.365, 23.076], [6.951, 0.957, 22.591], [9.148, 0.839, 16.62], [4.341, 1.479, 18.247], [0.577, 1.036, 13.605], [1.66, 4.641, 21.219], [9.503, 10.014, 15.25], [3.628, 2.243, 16.552], [6.608, 4.303, 19.909], [5.408, 6.472, 17.499], [10.437, 3.999, 19.287], [0.457, 3.278, 17.53], [1.411, 4.761, 16.885], [3.94, 9.224, 14.181], [1.33, 7.239, 15.098], [5.785, 9.144, 17.166], [10.45, 2.135, 16.034], [8.758, 4.858, 20.913], [2.638, 1.946, 14.997], [10.088, 9.964, 13.461], [7.169, 2.082, 18.747], [3.178, 6.833, 15.431], [9.113, 3.997, 17.235], [4.157, 7.61, 13.742], [0.259, 5.647, 12.336], [6.635, 7.317, 16.438], [8.184, 10.265, 17.895], [8.257, 3.765, 19.234], [10.347, 5.892, 14.872], [1.078, 8.806, 14.208], [2.406, 6.652, 13.227]]}, "run_times": ["melt and quench of 2 cells with the learned potential PET-MAD, 64 runs (173 atoms): 2,499 to 8,274 s each on 4 vCPUs (AMD EPYC, Intel Xeon).", "r²SCAN relaxation, 127 runs (173 atoms): 129 to 1,338 s each on 16 vCPUs (AMD EPYC, Intel Xeon).", "HSE06 single point, 4 runs (173 atoms): 445 to 1,099 s each on 16 vCPUs (AMD EPYC, Intel Xeon)."]}